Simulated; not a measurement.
{"formula": "BPO4", "space_group": "I-4", "property": "relaxed structure and ground state", "method": {"name": "AM05", "program": "VASP 6.6.1", "in_general": "The crystal is relaxed with density functional theory in VASP, a plane-wave PAW code, using AM05, a GGA functional, with spin. DFT starts from a learned potential's guess (PET-MAD or PET-OMat) where that lies near the starting structure, and from the starting structure too where the guess goes far. A few collinear magnetic orders are tried wherever a moment survives, and the relaxation keeps the starting symmetry unless such an order lowers it. All this is at 0 K, for perfectly ordered crystals, without zero-point energy, spin–orbit coupling, a Hubbard U or long-range dispersion forces. VASP gives the energies, forces and stresses, and our own optimiser moves the atoms and the cell, with the stress corrected for the finite cutoff."}, "values": {"volume_Å3_per_atom": 10.86, "density_g_per_cm3": 2.7, "band_gap_eV": 7.47, "least_direct_gap_eV": 7.61, "magnetic_order": "none"}, "structure": {"cell": {"a": 4.417, "c": 6.68}, "sites": [["B", "2a", 0, 0, 0], ["P", "2c", 0, 0.5, 0.25], ["O", "8g", 0.1318, 0.2412, 0.1231]], "relaxed_in": "AM05", "starting_structure": "a measured one from the Crystallography Open Database", "before_relaxation": {"space_group": "I-4", "cell": {"a": 4.332, "c": 6.64}, "sites": [["B", "2a", 0, 0, 0], ["P", "2c", 0, 0.5, 0.25], ["O", "8g", 0.138, 0.24, 0.119]]}}, "measured": ["Measured at an unlisted temperature: a = 4.332 Å and c = 6.640 Å (Zeitschrift für Physikalische Chemie, Abteilung B: Chemie der Elementarprozesse, Aufbau der Materie 24, 215, 1934; COD 1010299). Cells that old were often given in kX units, and so may be 0.2% too short. The relaxed volume is 4.6% larger. In the measured cell, the relaxed fractional coordinates put every atom within 0.04 Å of its measured place."], "notes_on_the_results": {"notes": ["Relaxed BPO₄: space group I-4, 6 atoms in the primitive cell, 10.86 Å³ per atom, 2.70 g/cm³", "Neighbours: B has 4 O at 1.47 Å. P has 4 O at 1.54 Å. O has 1 B at 1.47 Å and 1 P at 1.54 Å (B–O–P 134°).", "Elemental O couldn't be calculated in AM05, so there is no formation energy.", "Magnetism: no moments survive from a start with parallel spins.", "Band gap (AM05): 7.47 eV, indirect, from the zone-boundary point k = (0, 0, 1) to Γ. The least direct gap is 7.61 eV, at Γ. Here k is in the reciprocal axes of the conventional cell."]}, "run_times": {"this_calculation": ["VASP, AM05 single point, 2 runs (6 atoms): 10 s (75 k-points, spin-polarised, light settings) and 16 s (300 k-points) on 16 vCPUs.", "The learned potential PET-OMat, finite-difference Hessian to precondition DFT's relaxation (6 atoms): 9 s on 4 vCPUs (AMD EPYC).", "VASP, AM05 relaxation (6 atoms, 75 k-points, 3 steps): 24 s on 16 vCPUs (Intel Xeon).", "VASP, AM05 single point with band energies (6 atoms, 5×5×5 k-mesh, bands at 142 k-points): 25 s on 16 vCPUs (AMD EPYC).", "Together these used 21 vCPU-minutes."]}}